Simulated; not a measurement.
{"formula": "MgSiN2", "space_group": "Pna2_1", "property": "point defect", "of": {"defect": "Si on Mg's site"}, "method": {"name": "r²SCAN supercell at one k-point, searched from several starting structures in PBEsol, corrected for its size, and set against HSE06's band edges", "program": "VASP 6.6.1, with our DFT code for the band edges and the permittivity, and pydefect 0.10.1 for the correction", "known_error": "This sort of defect wasn't checked systematically, but donors' levels deeper than 0.1 eV were 0.4 eV from measured ones on average, and anion vacancies' 0.6 eV; formation energies were 0.5 eV off for Schottky and Frenkel pairs, nearly all in halides, and a like calculation of neutral oxygen vacancies was 0.8 eV off."}, "notes": ["Charges from +2 to −4 were calculated, in a supercell of 64 atoms whose images lie 9.7 Å apart. There, at one mean-value k-point, away from Γ, VASP relaxed 25 defect structures with PBEsol, and then, with r²SCAN, the best at each charge that the defect held. A relaxation stops, often at its first step in the second functional, once it is predicted to gain under 4 meV more in the first or 8 meV in the second, and that gain is counted. One that runs out of steps may have up to 50 meV left. The size correction (after Kumagai and Oba) uses a static permittivity of 7.5 to 9.3 by axis.", "The remaining notes are on the crystal's structure and ground state.", "The gap in r²SCAN is typically 20 to 30% too narrow, by our tests."], "caution": "The crystal's structure or ground state is in some doubt; see the notes after the results.", "values": {"host_band_gap_eV": 5.53, "stable_charges": [2, 0, -1, -2], "transition_levels": [{"charges": "+2/0", "above_valence_band_eV": 3.86, "below_conduction_band_eV": 1.67}, {"charges": "0/-1", "above_valence_band_eV": 4.79, "below_conduction_band_eV": 0.74}, {"charges": "-1/-2", "above_valence_band_eV": 5.0, "below_conduction_band_eV": 0.53}], "formation_energy_with_fermi_level_at_valence_band_top_eV": {"+2": -3.89, "+1": 0.16, "0": 3.83, "-1": 8.62, "-2": 13.62, "-3": 19.53, "-4": 25.15}, "formation_energy_with_fermi_level_in_mid_gap_eV": 1.64, "growth_for_these_energies": {"favours_the_defect": "most", "chemical_potentials_from_elements_at_0_K_eV": {"Si": 0.0, "Mg": -0.99}, "in_equilibrium_with": ["elemental Si", "solid Si₃N₄ from the Materials Project"]}, "opposite_growth": {"chemical_potentials_from_elements_at_0_K_eV": {"Si": -2.57, "Mg": -0.85}, "in_equilibrium_with": ["N₂ gas at 1000 K and 1 bar", "solid Mg₃N₂ from the Materials Project"], "adds_to_formation_energy_eV": 2.7}, "unpaired_electrons": {"+2": 0, "0": 0, "-1": 1, "-2": 0}, "capture_of_a_carrier": {"charge_before": 0, "captures": "hole", "zero_phonon_line_eV": 3.67, "relaxation_energy_eV": 1.46, "mean_phonon_energy_meV": 57, "huang_rhys_factor": 25.9, "classical_barrier_to_nonradiative_capture_eV": 0.83, "emission_peak_if_radiative_eV": 2.21, "emission_width_at_300_K_eV": 0.76}}, "structure": {"cell": {"a": 5.271, "b": 6.454, "c": 4.985}, "sites": [["Mg", "4a", 0.0846, 0.1228, 0], ["Si", "4a", 0.0701, 0.6255, 0.0124], ["N", "4a", 0.0484, 0.5953, 0.3594], ["N", "4a", 0.1094, 0.1557, 0.423]], "relaxed_in": "r²SCAN", "starting_structure": "a calculated one from the Materials Project"}, "ground_state": {"method": "r²SCAN", "program": "our DFT code", "energy_above_hull_meV_per_atom": 0, "magnetic_order": "none"}, "notes_on_the_results": {"notes": ["Aligned by the mean electrostatic potential, HSE06's valence-band top lies 0.67 eV below r²SCAN's, and its conduction-band bottom 0.09 eV above r²SCAN's, whose gap is 4.78 eV with the supercell's settings. Unless it is said below, a deep level stays put while those edges move, so its depth changes by that edge's shift.", "The level (+2/0) takes more than one electron at once (negative U), and there the charge +1 lies 0.19 eV higher.", "At a charge of +2, it has 4 N at 1.79 to 1.85 Å, where Mg had 4 N at 2.07 to 2.12 Å. At a charge of 0, it has 3 N at 1.89 to 1.96 Å, where Mg had 4 N at 2.07 to 2.12 Å, and one N atom has moved 0.8 Å away from the defect's site. At a charge of −1, with one unpaired electron and 48% of the atoms' spin on one Si, it has 2 N at 1.90 Å, where Mg had 4 N at 2.07 to 2.12 Å, and lies 0.4 Å off the site. At a charge of −2, it has 2 N at 1.96 to 1.98 Å, where Mg had 4 N at 2.07 to 2.12 Å, and lies 0.5 Å off the site.", "At a charge of −4 it or the atoms near it can rearrange, but the best such structure that was found misses being stable by 0.47 eV where it comes nearest: it has 1 N at 2.14 Å, 2 Si at 2.33 to 2.51 Å and 2 Mg at 2.44 to 2.61 Å, where Mg had 4 N at 2.07 to 2.12 Å, and lies 1.0 Å off the site, and one N atom has moved 1.1 Å away from the defect's site.", "At a charge of 0 the defect can capture a hole from the valence-band top, which frees 3.67 eV. The atoms then move, by 4.7 amu^½ Å in mass-weighted distance, and give 1.46 eV to phonons, so the emission peaks at 2.21 eV. Of that relaxation, 0.30 eV is the correction for the cell's size, mostly for the ions' polarisation beyond it. The motion and its forces are only those within the cell. By the forces that set off that motion, the phonons' mean energy is 57 meV, and so the Huang–Rhys factor is 26. That makes the band 0.68 eV wide at half its height in the cold, and 0.76 eV at 300 K. The two states' parabolas cross 0.83 eV up, which is the classical barrier to capture without light. Any error in HSE06's gap passes into these energies. This capture is at the level (+1/0), 3.67 eV above the valence-band top and 1.86 eV below the conduction-band bottom. That isn't among the levels above, since the state at a charge of +1 misses being stable by 0.19 eV where it comes nearest. In that state, with one unpaired electron and 74% of the atoms' spin on one Si and two N, it has 4 N at 1.88 to 2.01 Å, where Mg had 4 N at 2.07 to 2.12 Å. Stiff modes rule the phonons' mean energy, so the Huang–Rhys factor is a lower bound. In our tests in GaN, this method's emission peaks were 0.15 to 0.9 eV too low.", "N₂ is taken as no richer than at 1000 K and 1 bar, and all else is at 0 K. With the Fermi level less than 1.95 eV above the valence-band top its energy is below zero, so it would form until it had pushed the Fermi level back.", "The size correction reaches 3.0 eV, so the energy at a charge of −3 and −4 is less sure. The charge −1 is stable by only 0.11 eV, which is within this method's error, so it may not be stable at all. Only the nearest neighbours are listed, so longer bonds may be left out. HSE06 often makes so wide a gap too narrow, by a few tenths of an eV or, in the widest, by over 2 eV, so levels may lie further from one edge or both than is given, and one just inside the true gap may be missed. The edges' error also passes into the formation energies of charged states, and of those with a shallow or localised carrier.", "The remaining notes are on the crystal's structure and ground state.", "Learned potentials relaxed some other structures of this formula and put them higher, and DFT didn't calculate them, so one may still be lower."]}, "run_times": {"this_property": ["Our DFT code, r²SCAN single point (16 atoms, 72 k-points): 8 s on 4 vCPUs (Intel Xeon).", "Our DFT code, HSE06 single point with band energies (16 atoms, 36 k-points, bands at 1 k-point): 19 s on 16 vCPUs (AMD EPYC).", "Our DFT code, r²SCAN single point with band energies (16 atoms, 108 k-points, bands at 4 k-points): 9 s on 4 vCPUs (AMD EPYC).", "Our DFT code, r²SCAN DFPT Γ-point phonons, permittivity and Born charges with their ground state (16 atoms, 72 k-points, 288-point k-mesh for the field's response in a reduced basis): 4.5 min on 16 vCPUs (AMD EPYC).", "pydefect, finite-size charge corrections, 28 runs: 2 to 3 s each on 4 vCPUs, summing to 57 s.", "Its runs, timed or not, include those on the perfect crystal, and any on an element, but not those behind its hull of competing phases."]}}